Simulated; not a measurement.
{"material": "amorphous Ti₈₀Nb₁₄Pb₆ oxide", "nominal_atomic_percent": {"Nb": 4.65, "O": 66.78, "Pb": 1.99, "Ti": 26.58}, "how_its_cells_were_made": "The learned potential PET-MAD-S 1.6 cooled 6 melts of about 100 atoms (starting temperature 2800 to 3100 K) at 61 to 69 K/ps, with its pressure corrected to DFT's, to 45% of their starting temperature, and then to 300 K in a few ps. VASP, in r²SCAN+rVV10 without spin, then relaxed each glass's atoms and volume at 0 K. Springs kept the hot anions from pairing. So fast a quench leaves more disorder than a real glass has, and the composition may really crystallise or unmix.", "cell": "Number 3 of 6. One cell's values scatter about the glass's.", "atoms_in_the_cell": {"Nb": 4, "O": 66, "Pb": 2, "Ti": 27}, "structure": {"method": "A learned potential's quench, last relaxed in r²SCAN+rVV10 by our DFT code.", "cubic_cell_side_angstrom": 10.637, "positions_angstrom": {"Nb": [[0.59, 8.28, 5.93], [2.81, 8.15, 9.04], [9.41, 3.95, 2.3], [1.25, 0.72, 9.22]], "O": [[5.43, 2.88, 0.95], [5.37, 7.44, 1.95], [4.18, 8.86, 6.78], [5.79, 9.83, 2.55], [6.38, 7.86, 10.42], [6.69, 1.46, 3.71], [8.45, 5.38, 0.97], [5.26, 2.03, 8.9], [9.86, 3.36, 0.45], [2.73, 4.79, 3.76], [1.73, 10.09, 5.77], [8.75, 5.26, 3.53], [5.84, 0.1, 0.16], [1.89, 5.04, 7.93], [7.85, 7.67, 2.43], [1.77, 9.51, 10.01], [4.19, 6.78, 8.4], [6.6, 6.87, 4.75], [3.78, 3.46, 6.5], [4.33, 9.23, 9.63], [8.11, 5.32, 6.27], [2.02, 7.5, 4.79], [4.26, 2.88, 3.35], [1.37, 9.62, 2.9], [5.68, 4.73, 8.2], [0.42, 5.45, 10.26], [0.51, 3.25, 2.91], [4.31, 5.82, 5.93], [3.65, 4.13, 9.46], [0.06, 3.02, 6.68], [7.87, 2.86, 2.01], [6.34, 9.38, 4.97], [1.24, 2.62, 9.2], [0.46, 0.64, 0.34], [5.02, 0.86, 6.03], [2.97, 0.4, 8.11], [10.41, 8.13, 1.11], [3.46, 9.26, 1.52], [2.33, 3.86, 1.02], [2.25, 1.25, 2.38], [3.06, 0.97, 10.63], [10.57, 0.96, 4.4], [10.34, 6.74, 6.72], [10.49, 0.2, 8.15], [6.28, 4.99, 2.56], [8.7, 8.48, 7.93], [7.5, 3.35, 9.72], [9.83, 9.39, 5.79], [4.45, 7.88, 4.21], [2.22, 7.03, 2.33], [2.06, 2.25, 4.71], [0.24, 5.61, 2.24], [8.89, 10.14, 3.02], [5.74, 5.43, 10.62], [0.54, 4.86, 5.09], [6.05, 3.89, 4.78], [7.87, 6.14, 9.2], [3.61, 10.38, 4.26], [8.2, 0.66, 5.86], [7.76, 0.55, 8.41], [10.38, 7.56, 4.05], [9.62, 4.86, 8.25], [2.43, 6.95, 10.35], [6.55, 7.22, 7.3], [9.04, 2.86, 4.24], [1.59, 8.21, 7.64]], "Pb": [[6.79, 2.31, 7.06], [8.05, 1.16, 10.63]], "Ti": [[1.89, 10.46, 1.22], [7.38, 5.22, 4.66], [0.23, 2.85, 4.9], [8.87, 10.18, 7.39], [1.7, 0.5, 4.14], [3.51, 10.46, 6.38], [9.53, 8.46, 2.71], [5.54, 3.62, 9.91], [8.96, 4.54, 9.99], [6.01, 6.61, 9.05], [3.89, 4.89, 7.7], [3.03, 8.43, 3.2], [6.75, 6.25, 1.29], [5.26, 9.07, 0.77], [6.08, 3.12, 2.64], [6.3, 8.25, 3.4], [4.16, 4.11, 4.88], [2.43, 3.14, 2.64], [1.24, 6.05, 3.78], [8.62, 0.98, 4.18], [0.32, 4.83, 7.01], [1.82, 4.18, 9.9], [5.18, 7.45, 6.01], [4.43, 0.56, 9.61], [0.89, 6.71, 0.89], [8.53, 6.62, 7.56], [5.49, 0.18, 4.29]]}}, "density": {"method": "The volume that VASP's r²SCAN+rVV10 gave after the learned potential's quench.", "known_error": "It was 4% from the measured density (root mean square) in 45 oxide glasses and dense films.", "g_per_cm3": 4.32}, "thermal_conductivity": {"method": "Calculated by the harmonic theory of Allen and Feldman, in r²SCAN+rVV10 without spin, by our plane-wave PAW DFT code. That relaxed the cell's atoms again at its volume, to 0.003 eV/Å, and found its force constants by perturbation theory, at 500 eV and Γ. They were interpolated to 4×4×4 wavevectors, with the long-ranged forces of the Born charges. A mode's diffusivity sums its couplings to the others by the heat flux, and we gave that sum's delta function a Gaussian's standard deviation of 1.2 meV, which is four spacings of the lower half of the modes. The modes have Bose–Einstein statistics, and the structure is frozen at every temperature. Anharmonicity, the long free paths of sound waves, any electrons' heat and a film's interfaces are left out.", "known_error": "It usually reads low, and it failed its check on films. For about 55 bulk oxide glasses at room temperature, it gave a median 0.8 of the measured value, and 0.65 to 1.1 for eight in ten. About a quarter of those were measured as diffusivities, which we multiplied by our own heat capacities. For 19 oxide and nitride films the median was 0.8 too, but that range was 0.5 to 1.6, and it predicted the changes between one laboratory's films no better than assuming none. In–Zn and In–Ga–Zn oxides read 0.45 to 0.75, and no oxide of Hf or Zr could be checked. Other temperatures are nearly unchecked, and the cold values can be much lower still, as Si₃N₄'s was at 100 K.", "cautions": ["Some of these results are doubtful; see the notes after them."], "at_300_k_w_per_m_k": 0.995, "along_x_y_and_z_at_300_k_w_per_m_k": [0.909, 0.949, 1.13], "by_temperature_w_per_m_k": {"100 K": 0.437, "150 K": 0.65, "200 K": 0.805, "250 K": 0.916, "300 K": 0.995, "400 K": 1.09, "500 K": 1.15, "600 K": 1.19}, "notes_on_the_results": {"cautions": ["In this cell, some interpolated modes away from Γ are imaginary, and are left out."]}}, "dielectric_response": {"method": "Perturbation theory in r²SCAN+rVV10 by our DFT code, on a shifted 2×2×2 mesh, with the ions' part from the harmonic modes at Γ. One soft mode can dominate that part in a cell.", "known_error": "These weren't themselves checked against measurements. In 356 oxide cells both constants were a median 2% above those of a method in VASP, whose static constant erred by about 25% against measured oxides. That one was 1.6 to 1.8 times too high for five of nine films with much La or Zr, and only 0.4 to 0.6 of the four highest measured constants, those of Nb₂O₅, SrTa₂O₆, LaLuO₃ and a bismuth borate.", "electronic_dielectric_constant": 5.4, "static_dielectric_constant": 34.9, "mean_born_charges_e": {"Nb": 6.54, "O": -2.67, "Pb": 3.51, "Ti": 5.29}}, "run_times": ["r²SCAN+rVV10 relaxation, perturbation theory with a field and Allen–Feldman sums in our DFT code (99 atoms): 644 s on 16 vCPUs (AMD EPYC)."]}